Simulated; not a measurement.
{"formula": "AlSiO3", "space_group": "P-31m", "property": "Seebeck coefficient against doping and temperature", "of": {"carriers": "electrons"}, "method": {"name": "Boltzmann equation at a constant relaxation time, on r²SCAN's bands with spin–orbit coupling", "program": "The DFT code and BoltzTraP2 26.3.1", "known_error": "In our only tests with gaps over 1 eV in r²SCAN, on three oxides and TiCoSb, whose gaps reach 2.2 eV, it fell short of all 14 measured coefficients, typically by a third."}, "notes": ["BoltzTraP2 interpolated the bands from 189 k-points that symmetry leaves distinct, and misses further points near the edges by about 1 meV.", "Each mass is that of one parabolic band with as many electrons and the same conductivity or Seebeck coefficient.", "The values without an axis are for grains of all orientations side by side.", "While one sign of carrier conducts, the coefficient depends on how the relaxation time changes with energy, and not on its length. The second set of values has scattering in proportion to the density of states, which in doped crystals missed measurements by more, nearly always falling short, and sometimes had the wrong sign.", "Doping only moves the Fermi level in the static crystal's bands, which is crude at 10²¹ per cm³. Phonon drag and polarons are left out, and whether the crystal can be so doped or so heated isn't calculated.", "The remaining notes are on the crystal's structure and ground state.", "The gap in r²SCAN is typically 20 to 30% too narrow, by our tests."], "caution": "Some of these results are doubtful; see the notes after them.", "structure": {"cell": {"a": 4.712, "c": 5.587}, "sites": [["Al", "2c", "1/3", "2/3", 0], ["Si", "2e", 0, 0, 0.292], ["O", "6k", 0.33, 0, 0.1871]], "relaxed_in": "r²SCAN", "starting_structure": "a calculated one from the Alexandria database"}, "values": {"net_doping_per_cm3": [1e+18, 1e+19, 1e+20, 1e+21], "seebeck_coefficient_microvolt_per_K": {"300 K": [-775, -577, -380, -194], "600 K": [-852, -654, -456, -260], "900 K": [-889, -690, -492, -294]}, "seebeck_coefficient_with_scattering_by_density_of_states_microvolt_per_K": {"300 K": [-695, -497, -302, -132], "600 K": [-820, -622, -425, -238], "900 K": [-894, -697, -499, -307]}, "seebeck_coefficient_by_axis_microvolt_per_K": {"a": {"300 K": [-772, -574, -377, -192], "600 K": [-853, -655, -457, -261], "900 K": [-888, -690, -492, -294]}, "c": {"300 K": [-780, -582, -385, -196], "600 K": [-851, -653, -455, -258], "900 K": [-889, -690, -492, -294]}}, "conductivity_over_relaxation_time_1e18_per_ohm_m_s": {"300 K": [0.0094, 0.094, 0.93, 8.7], "600 K": [0.0072, 0.072, 0.72, 7.0], "900 K": [0.0062, 0.062, 0.62, 6.1]}, "conductivity_over_relaxation_time_by_axis_1e18_per_ohm_m_s": {"a": {"300 K": [0.0085, 0.085, 0.85, 7.8], "600 K": [0.0065, 0.065, 0.65, 6.3], "900 K": [0.0057, 0.057, 0.57, 5.5]}, "c": {"300 K": [0.011, 0.11, 1.1, 11], "600 K": [0.0086, 0.086, 0.86, 8.3], "900 K": [0.0074, 0.074, 0.74, 7.2]}}, "fermi_level_above_the_conduction_band_bottom_eV": {"300 K": [-0.17, -0.1, -0.04, 0.02], "600 K": [-0.4, -0.28, -0.16, -0.03], "900 K": [-0.64, -0.46, -0.28, -0.1]}, "conductivity_mass_in_electron_masses": {"300 K": [3.0, 3.0, 3.0, 3.2], "600 K": [3.9, 3.9, 3.9, 4.1], "900 K": [4.5, 4.5, 4.5, 4.6]}, "seebeck_mass_in_electron_masses": {"300 K": [8.9, 8.9, 8.9, 9.1], "600 K": [8.1, 8.1, 8.0, 7.9], "900 K": [7.1, 7.1, 7.1, 7.0]}, "highest_power_factor_over_relaxation_time_1e10_W_per_m_K2_s": {"300 K": 33, "600 K": 47, "900 K": 53}, "doping_at_that_power_factor_per_cm3": {"300 K": 1e+21, "600 K": 1e+21, "900 K": 1e+21}, "seebeck_coefficient_at_that_power_factor_microvolt_per_K": {"300 K": -194, "600 K": -260, "900 K": -294}, "gap_of_these_bands_eV": 5.89}, "ground_state": {"method": "r²SCAN", "program": "dft", "energy_above_hull_meV_per_atom": 82, "magnetic_order": "none"}, "notes_on_the_results": {"notes": ["The bands have a gap of 5.89 eV, against a gap of 5.89 eV without spin–orbit coupling.", "Within 0.3 eV of their bottom, the conduction bands have minima at M (3 valleys), at L (3 valleys, 0.02 eV higher) and at a point near k = (0.67, −0.33, 0.29) (2 valleys, 0.07 eV higher). Here k is in the reciprocal axes of the conventional cell. Valleys with a barrier of under 15 meV between them count as one.", "The highest power factor is sought among the dopings of 10¹⁷ to 10²¹ per cm³ that give the coefficient the carriers' own sign, and leave the Fermi level within 0.5 eV of the gap. At 300, 600 and 900 K it is still rising at one of those limits."]}, "run_times": {"this_property": ["r²SCAN+SOC single point with band energies, 2 runs (10 atoms, 100 k-points): 8 s (bands at 55 k-points) and 13 s (bands at 162 k-points) on 16 vCPUs (AMD EPYC).", "r²SCAN+SOC single point with band energies (10 atoms, 100 k-points, bands at 12 k-points): 10 s on 4 vCPUs (AMD EPYC).", "BoltzTraP2, band interpolation and Boltzmann transport (10 atoms, 4 bands, 189 irreducible k-points): 7 s on 4 vCPUs (AMD EPYC).", "BoltzTraP2, band interpolation and search for valleys (10 atoms, 4 bands, 189 irreducible k-points): 4 s on 4 vCPUs (AMD EPYC).", "Together these used 7.0 vCPU-minutes."]}}